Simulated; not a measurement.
{"formula": "Pd9GaSb2", "space_group": "P4/mmm", "property": "orbital make-up of the electronic states", "method": {"name": "r²SCAN, with Löwdin's projections of the states", "program": "our DFT code", "known_error": "In our tests on 61 crystals, our DFT code and VASP agreed within 0.05 eV on a centre and 1 point on a share nine times in ten, but another choice of orbitals often changes a share by 10 to 60% of itself, and typically moves a centre by 0.1 eV, or by 0.3 for an early metal's d and 0.7 for a metal's p."}, "notes": ["Our DFT code projects the states on free atoms' orbitals, made orthogonal by Löwdin's method, and our own script averages over energy, so counts and shares are approximate.", "A shell's centre is the mean energy of the middle 80% of its filled states, over all its element's atoms, and its marks are the means around their 10% and 90% points. Its count includes its share of the bonds, so a formally empty shell has one too.", "Energies are from the Fermi level, and states are counted down to −12 eV, or −17 for Ga 4s, Ga 4p, Sb 5s and Sb 5p. A shell may have gaps between its marks, so its centre is a mean and needn't be a level. Weight in a distant band can pull a mark far out, and the centre too.", "Densities of states are of both spins, and are converged to about 5%, except beside narrow peaks and in dips. Those at the Fermi level are averaged over about 0.1 eV, so beside a steep edge they take in its tail.", "The rest of the states lies in shells that aren't named, such as most elements' outer s, or in no orbital, as between the atoms. Most metals' empty p shells aren't projected on, so their neighbours' counts and shares take in part of that weight.", "These states are calculated without spin–orbit coupling, which would split Sb 5p."], "structure": {"cell": {"a": 3.986, "c": 11.855}, "sites": [["Pd", "1a", 0, 0, 0], ["Pd", "2e", 0, 0.5, 0.5], ["Pd", "2g", 0, 0, 0.3322], ["Pd", "4i", 0, 0.5, 0.16], ["Ga", "1c", 0.5, 0.5, 0], ["Sb", "2h", 0.5, 0.5, 0.3252]], "relaxed_in": "r²SCAN", "starting_structure": "a calculated one from the Alexandria database"}, "values": {"filled_shells": {"Pd 4d": {"electrons_per_atom": 9.3, "centre_eV": -3.11, "lower_mark_eV": -5.2, "upper_mark_eV": -1.3}, "Ga 4s": {"electrons_per_atom": 1.3, "centre_eV": -6.64, "lower_mark_eV": -8.5, "upper_mark_eV": -1.1}, "Ga 4p": {"electrons_per_atom": 1.9, "centre_eV": -4.14, "lower_mark_eV": -6.2, "upper_mark_eV": -1.7}, "Sb 5s": {"electrons_per_atom": 1.6, "centre_eV": -10.14, "lower_mark_eV": -11.8, "upper_mark_eV": -1.8}, "Sb 5p": {"electrons_per_atom": 3.0, "centre_eV": -5.18, "lower_mark_eV": -6.7, "upper_mark_eV": -1.8}}, "states_at_the_fermi_level_per_eV_per_atom": 0.35, "mean_states_per_eV_per_atom_in_ranges_from_the_fermi_level": {"−1.5 to 0 eV": 0.71, "−0.3 to 0 eV": 0.2, "0 to 0.3 eV": 0.49, "0 to 1.5 eV": 0.44}, "shares_at_the_fermi_level_percent": {"Pd 4d": 54, "Sb 5p": 24, "Ga 4p": 4, "Sb 5s": 3, "Ga 4s": 1, "the rest": 14}, "states_at_the_fermi_level_per_eV_per_atom_of_its_element": {"Pd 4d": 0.25, "Ga 4s": 0.05, "Ga 4p": 0.16, "Sb 5s": 0.053, "Sb 5p": 0.5}}, "ground_state": {"method": "r²SCAN", "program": "our DFT code", "energy_above_hull_meV_per_atom": 36, "magnetic_order": "none"}, "notes_on_the_results": {"notes": ["Within 1.5 eV of the Fermi level the density of states, per eV and atom and averaged over about 0.1 eV, is highest (1.54) at the lower end of that range. Within 1.5 eV of the Fermi level it is lowest (0.12) at −0.30 eV."]}, "run_times": {"this_property": ["Our DFT code, r²SCAN single point with density of states (12 atoms, 243 k-points, 1,734-point k-mesh for the density of states): 22 s on 16 vCPUs (AMD EPYC)."]}}